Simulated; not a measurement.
{"formula": "AlTaO4", "space_group": "I4_1md", "property": "band gap under pressure", "method": {"name": "r²SCAN, from cells of slightly less and more volume with the shape and atoms relaxed, at 0 K", "program": "dft", "known_error": "In our tests of r²SCAN on nine mostly stiff crystals without moments, the gap's dE/d ln V was on average 1.0 eV from the measured one and its dE/dP 7 meV per GPa, though a soft crystal's error per GPa can be many times that."}, "notes": ["The slopes leave out spin–orbit coupling, which can change them.", "The remaining notes are on the crystal's structure and ground state.", "In a wide-gap oxide of Ti, V, Nb, Ta, Mo or W, the gap in r²SCAN is typically 0 to 15% below the measured edge of absorption, by our tests."], "caution": "Some of these results are doubtful; see the notes after them.", "structure": {"cell": {"a": 6.468, "c": 5.914}, "sites": [["Al", "4a", 0, 0, 0], ["Ta", "4a", 0, 0, 0.4895], ["O", "8b", 0, 0.1941, 0.7623], ["O", "8b", 0, 0.1997, 0.2486]], "relaxed_in": "r²SCAN", "starting_structure": "a calculated one from the Alexandria database"}, "values": {"gap_slope_with_pressure_meV_per_GPa": 1.4, "gap_slope_with_log_volume_eV": -0.34, "least_direct_gap_slope_with_log_volume_eV": -0.34, "hydrostatic_bulk_modulus_GPa": 236}, "ground_state": {"method": "r²SCAN", "program": "dft", "energy_above_hull_meV_per_atom": 42, "band_gap_eV": 3.22, "band_gap_with_spin_orbit_eV": 3.19, "magnetic_order": "none"}, "notes_on_the_results": {"notes": ["With 2% less and more volume (steps of 0.02 in ln V), and the shape and atoms relaxed, the pressure changes by +4.94 and −4.51 GPa, which is a bulk modulus of 236 GPa. Each 1% of volume changes a by 0.38% and c by 0.23%.", "The r²SCAN gap changes by +7 meV when squeezed and by −6 meV when stretched, so dE/d ln V is −0.34 eV and dE/dP is 1.4 meV per GPa.", "The gap stays direct, so the least direct gap has nearly the same slope.", "A slope of under 1 eV in the volume is within the method's error, so even its sign is unsure.", "The remaining notes are on the crystal's structure and ground state.", "The crystal lies 42 meV per atom above another structure of this formula, a measured one (COD 9004254) in space group Pbcn."]}, "run_times": {"this_property": ["r²SCAN relaxation in a fixed cell, 5 runs (12 atoms, 7×7×7 k-mesh): from 7 s (1 step) to 13 s (5 steps) on 16 vCPUs (AMD EPYC), summing to 49 s.", "r²SCAN single point with band energies, 3 runs (12 atoms, 72 k-points, bands at 36 k-points): 11 s each on 4 vCPUs (AMD EPYC), summing to 33 s.", "Together these used 15 vCPU-minutes."]}}